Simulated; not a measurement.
{"formula": "Y2MgCu2", "space_group": "P4/mbm", "property": "phonon-limited electrical resistivity", "method": {"name": "Harmonic phonons and their coupling to the electrons by linear response in r²SCAN, without spin–orbit coupling, and then the Boltzmann equation, whose result our own script scales to the converged plasma energy", "program": "dft", "known_error": "In our tests it gave 0.35 to 1.6 times the measured resistivities of 37 compounds, and typically 0.85 times."}, "notes": ["The mesh of phonons stands for a supercell 13 Å wide. The electrons' smearing of 0.4 eV, with which the phonons were calculated, can hide a weak charge-density wave. For the sums over the Fermi surface, the phonons and their coupling were interpolated onto a much denser mesh.", "The resistivity that is given without an axis is the inverse of the conductivity's mean over directions, the mean free path is a mean too, and the plasma energy a root mean square.", "Spin fluctuations are left out, and if they are strong here they would add to the resistivity.", "In our tests on 20 superconductors, λ in r²SCAN was typically 1.5 times the value inferred from experiment."], "caution": "Some of these results are doubtful; see the notes after them.", "structure": {"cell": {"a": 7.625, "c": 3.71}, "sites": [["Y", "4g", 0.1712, 0.6712, 0], ["Mg", "2b", 0, 0, 0.5], ["Cu", "4h", 0.379, 0.879, 0.5]], "relaxed_in": "r²SCAN", "starting_structure": "a measured one from the Crystallography Open Database"}, "values": {"resistivity_300K_microohm_cm": 46, "resistivity_by_axis_300K_microohm_cm": {"a": 45, "c": 47}, "resistivity_rise_300K_percent_per_K": 0.35, "resistivity_77K_microohm_cm": 8.7, "resistivity_of_8nm_wire_along_best_of_three_axes_300K_microohm_cm": 55, "current_weighted_mean_free_path_300K_nm": 3.1, "drude_lifetime_300K_fs": 6.4, "electronic_thermal_conductivity_by_wiedemann_franz_300K_W_per_m_K": 16, "plasma_energy_eV": 4.1, "plasma_energy_by_axis_eV": {"a": 4.1, "c": 4.1}, "root_mean_square_fermi_speed_1e6_m_per_s": 0.35, "states_of_both_spins_at_fermi_level_per_eV_per_atom": 1.12, "electron_phonon_coupling_lambda": 0.72, "transport_electron_phonon_coupling": 0.67, "phonon_energy_below_which_half_of_the_transport_coupling_lies_meV": 12, "phonon_energy_below_which_half_of_the_resistivity_at_77K_lies_meV": 11}, "ground_state": {"method": "r²SCAN", "program": "dft", "energy_above_hull_meV_per_atom": 0, "magnetic_order": "none"}, "notes_on_the_results": {"notes": ["In μΩ cm, the resistivity is 1207 times the transport coupling, λ_tr, over the square of the plasma energy in eV, times 0.98 for how fully 300 K excites the phonons, and times 0.97 for the rest: the current favours the states that scatter least, and the bands change within kT of the Fermi level. The rise with temperature and the value at 77 K are by Ziman's formula, which at 77 K lay 10 to 80% above the full Boltzmann equation in our tests.", "The wire is a square one along c, the best of three directions at right angles, whose walls scatter every electron diffusely. Wires in other directions may differ: in our two tests on cubic metals, they gave up to 7% more in NiAl, and about twice as much in ReO₃.", "The mean free path isn't scaled to the converged plasma energy, and its convergence with the mesh for the Fermi surface wasn't checked. With an eighth of the points on the mesh for the Fermi surface, the resistivity comes out 4% lower, and changes by up to 10% along single directions, and the wire's differs by 6%. That is usually mostly the coarser mesh's own error, and no error bar. The full mesh's density of states is within 3% of the converged one. The phonons' own mesh wasn't refined. At q = (0.5, 0, 0) and q = (0.5, 0, 0.5) in the reciprocal axes of the cell that is given, where a distortion would double the primitive cell, the phonons are merely interpolated, so an instability there could be missed."]}, "run_times": {"this_property": ["r²SCAN single point, 2 runs (10 atoms): 9 s (54 k-points) and 18 s (400 k-points) on 4 vCPUs (AMD EPYC).", "r²SCAN relaxation, 2 runs (10 atoms): 12 s (180 k-points, 4 steps) and 13 s (400 k-points, 5 steps) on 16 vCPUs (AMD EPYC).", "r²SCAN DFPT electron–phonon coupling with its ground state, Boltzmann resistivity and Eliashberg equations (10 atoms, 216 k-points, 8-point q-mesh, 4,096-point fine k- and q-mesh): 34 min on 60 vCPUs (AMD EPYC).", "Together these used 34 vCPU-hours."]}}